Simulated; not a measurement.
{"film": "amorphous In–Ga–Zn oxide (In:Ga:Zn = 2:2:1)", "defect": "one added H", "method": "Plane-wave PAW DFT in VASP 6.6.1, with the potentials In_d, Ga_d_GW, Zn, O and H, at 450 eV, in a periodic amorphous cell of about 72 metal atoms, made self-consistent at the one k-point (¼, ¼, ¼). Each run begins with a rough one in PBEsol, which in a charged cell gives a BRMIX warning, as it starts from neutral atoms. Every run is a single point at a structure that r²SCAN relaxed in our DFT code, in a cell that a learned potential had quenched. A defect's structure is a minimum from a search about one site. It needn't be the lowest there, nor its charge the stable one. The cell has one defect for about 100 O, and a uniform background cancels any charge. Its O are matched to the perfect film's by the least movement, which also names any vacant site, and a distance from the defect is from the nearest of that site and its H. r²SCAN and LAK are meta-GGAs, and HSE06 is a screened hybrid. A shift is a core electron's binding energy, as XPS sees it, less its element's mean in the perfect cell. An initial-state shift has no hole, and is that of the depth of r²SCAN's 1s level, for the metals too. A shift with the hole comes from the cost in total energy of taking an electron from one atom's O 1s, In 3d, Ga 2p or Zn 2p shell and out of the cell, while the valence electrons relax, without spin, and the atoms and the other core electrons are held. That cost less the 1s level's depth is set against its mean over eight O, or two atoms of that metal, drawn at random from the perfect cell, and the difference is added to the initial-state shift. A defect's cell is aligned with the perfect one on the levels of the half of the atoms that lie furthest from the defect. The atoms described are any hydroxyl's O, the nearest metal to any H on metal and, where electrons are trapped, the nearby metal or pair of metals whose spheres gain most s electrons in r²SCAN. Beside an H, those must also match the metals that hold the electrons in our DFT code. If that leaves no O or no metal, the most changed one is added, which is that within 4 Å whose 1s level the defect moves most, up or down. In, Ga and Zn count as bonded to O within 2.65, 2.35 and 2.5 Å, and to H within 2.45, 2.2 and 2.25, and H to O within 1.3.", "film's_making": "The film is modelled by 8 cubic, periodic and stoichiometric cells of 168 atoms, with no surface and no hydrogen of their own. A learned potential cooled each from a melt, at 10 K/ps from 1,900 to 700 K, at no pressure. r²SCAN relaxed the cells to zero pressure, though a cube keeps a shear stress of about 1 GPa, and aged them: it put a vacancy (neutral, and +2) or a proton at each O, or a hydride beside each metal atom, relaxed, undid that and relaxed again, and kept any form that was over 0.04 eV lower with no O–O or metal–metal bond. A wider search can still find lower ones. A sputtered or ALD film isn't made so, and its structure may differ.", "known_errors": "An initial-state shift can have the wrong sign beside a defect: in our first 450 or so defects, r²SCAN's hole added 0.4 to 1.0 eV at a hydroxyl, and took 0.3 to 1.0 eV from a metal with trapped electrons, 0.2 ± 0.1 from a hydride's metal and 0.1 ± 0.2 from an O beside a vacancy. Beside a charged defect that was alone, with no free carriers, the shifts would be roughly 0.2 eV higher for each positive charge and lower for each negative one, which can be 100% of them, and that isn't added. The few drawn atoms leave the zero of the shifts with a hole unsure by about 0.04 eV, or 8% of a shift of 0.5 eV. In five defects' cells, a cutoff of 600 eV or four k-points moved r²SCAN's shifts by at most 0.01 eV, or 2% of their mean size. Between gases, such shifts were within about 5% of those of PySCF with all electrons, though each metal had only two or three gases. No larger cell was tried, and no second code has repeated a film.", "lab_check": "Against hydroxyls' measured O 1s shifts in eight crystalline hydroxides and oxyhydroxides, r²SCAN's were 14% (0.16 eV) off on average, mostly too small, which passes our bar of 25%. LAK's and HSE06's were 12% off. In amorphous InGaZnO₄, ZnGa₂O₄ and ZnAl₂O₄, seven separations of O 1s from a metal's line, less the same in that metal's own oxide, were 92% (0.23 eV) off in r²SCAN, which misses that bar, though the sources themselves scatter by 0.1 to 0.3 eV. The shifts of metal–metal bonds in GaSe and InSe had the right sign and were 33% too small, but are too few for a test. No shift at a vacancy or a hydride was checked.", "series": "XPS shifts: added H atoms in amorphous In–Ga–Zn oxide (In:Ga:Zn = 2:2:1)", "cell": {"name": "cell 6, site 74", "atoms_with_no_defect": "In28 Ga28 Zn14 O98", "side_Å": 13.03, "film's_density_g/cm³": 5.88}, "charge": "−1", "hydrogen_is": "H on metal", "atoms_within_4_Å_of_the_defect_or_described_below,_by_their_numbers_in_this_cell,_xyz_in_Å": "H 168: 0.00 0.00 0.00; In 20: -1.63 0.27 0.74; Ga 39: 1.34 1.11 -0.79; O 88: -0.19 1.33 -2.02; O 135: 2.52 0.18 0.40; O 80: -1.23 -0.83 2.48; O 113: 1.30 2.69 0.17; O 122: 1.01 -2.87 0.41; O 74: -1.37 1.88 2.09; O 162: -3.01 -1.19 0.01; Zn 65: -2.09 1.31 -2.16; In 19: 2.88 -1.82 0.07; In 16: -0.77 -3.15 -1.08; O 75: -0.88 -1.94 -2.71; O 141: -3.13 1.45 -0.35; Zn 61: -0.27 3.25 1.23; O 76: 2.39 0.89 -2.38; In 6: -0.37 -2.68 2.36; In 12: -0.62 0.66 3.78; O 77: -1.61 -3.45 0.84; Ga 28: 0.87 1.36 -3.65", "about_this_form": ["This form came from a search for H on metal, which usually isn't the lowest at this charge: in r²SCAN a hydroxyl beside a metal–metal bond is often lower.", "The film doesn't go back once this defect is undone, so its changes include a lasting rearrangement."], "atoms": [{"line": "O 1s of atom 88", "is": "the most changed O within 4 Å", "neighbours_(and_how_many_O_each_metal_has)": "Zn at 1.91 Å (4 O), Ga at 1.95 Å (6 O), Ga at 1.97 Å (4 O)", "from_the_defect_Å": 2.42, "in_the_perfect_film": "Ga at 1.89 Å (4 O), Zn at 2.00 Å (4 O), In at 2.12 Å (5 O)", "moved_from_there_Å": 1.18, "initial-state_shift_in_r²SCAN_eV": -0.43, "of_which_the_change_from_the_perfect_film_eV": -0.59, "shift_with_the_hole_eV": {"r²SCAN": -0.52, "LAK": -0.57, "HSE06": -0.57}}, {"line": "In 3d of atom 20", "is": "the nearest metal to an H on metal", "neighbours": "O at 2.10, 2.12, 2.13 and 2.19 Å; H at 1.81 Å; nearest metal Zn at 3.11 Å", "from_the_defect_Å": 1.81, "in_the_perfect_film": "O at 2.06, 2.11, 2.12, 2.12 and 2.19 Å; nearest metal Zn at 2.90 Å", "moved_from_there_Å": 0.12, "initial-state_shift_in_r²SCAN_eV": 0.02, "of_which_the_change_from_the_perfect_film_eV": 0.22, "shift_with_the_hole_eV": {"r²SCAN": -0.14, "LAK": -0.16, "HSE06": -0.15}}], "other_atoms_within_4_Å": {"columns": "the atom (and its neighbours), its distance from the defect in Å, its initial-state shift in r²SCAN, and the change in that from the perfect film, in eV", "rows": ["Ga 39 (4 O and 1 H, was 4 O) 1.91 0.02 0.09", "O 135 (In2Ga) 2.56 -0.33 -0.18", "O 80 (In3) 2.89 -0.39 -0.12", "O 113 (Ga2Zn) 2.99 -0.15 -0.01", "O 122 (In3Ga) 3.07 0.21 -0.04", "O 74 (In2Zn2) 3.12 -0.16 -0.03", "O 162 (In2Ga) 3.24 -0.05 0.04", "Zn 65 (4 O) 3.28 0.13 -0.39", "In 19 (5 O) 3.40 0.13 -0.01", "In 16 (5 O) 3.41 0.01 0.00", "O 75 (InGaZn) 3.44 -0.44 -0.03", "O 141 (In3Zn) 3.46 0.22 0.16", "Zn 61 (4 O) 3.48 -0.55 0.02", "O 76 (InGa2Zn) 3.48 -0.16 -0.38", "In 6 (5 O) 3.59 0.18 0.13", "In 12 (5 O) 3.89 -0.34 0.00", "O 77 (In2Ga) 3.90 -0.02 0.07", "Ga 28 (6 O, was 5 O) 3.99 -0.51 -0.41"]}, "initial-state_shifts_in_r²SCAN_of_the_cell's_98_O": {"mean_change_from_the_perfect_film_of_the_11_within_4_Å_eV": -0.1, "greatest_eV": {"here": 0.94, "at_the_same_sites_in_the_perfect_film": 0.91}, "number_over_+0.8_eV": {"here": 2, "at_the_same_sites_in_the_perfect_film": 2}}, "rough_addition_to_the_shifts_beside_the_defect_if_it_were_alone,_with_no_background_or_free_carriers,_as_a_point_charge_in_the_film's_calculated_static_permittivity_eV": -0.2, "mean_seconds_for_one_hole_on_16_vCPUs,_with_the_last_two_starting_from_r²SCAN's_orbitals": {"the start in PBEsol": 267, "r²SCAN": 522, "LAK": 674, "HSE06": 2790}, "run_times": ["r²SCAN ground state, with core levels and field gradients, in VASP, 2 runs (168 to 169 atoms): 700 to 792 s each on 16 vCPUs (AMD EPYC, Intel Xeon).", "single points with a core hole in r²SCAN, then LAK, then HSE06, in VASP, 2 runs (169 atoms): 4,083 to 4,427 s each on 16 vCPUs (Intel Xeon).", "LAK ground state, with core levels and field gradients, in VASP (169 atoms): 900 s on 16 vCPUs (AMD EPYC).", "HSE06 ground state, with core levels and field gradients, in VASP (169 atoms): 3,823 s on 16 vCPUs (AMD EPYC)."]}